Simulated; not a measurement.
{"film": "amorphous MgSiO₃", "guest": "Os", "method": "Plane-wave PAW DFT in our DFT code, at Γ, in fixed periodic cells with one added atom of the guest. Many starts were proposed by a learned potential, and r²SCAN found every structure here, with a cutoff of 330 eV, coarse grids and a held total spin. Energies are single points at those structures, with a free spin and the program's search for lower electronic states, in r²SCAN, r²SCAN+rVV10 and PBEsol at 570 eV, and in HSE06 and DD-PBE0 at 510 eV. (The cutoffs are smooth, and the program's warnings quote their upper ends, 10% higher.) Another method may prefer another site, spin or path than r²SCAN's. DD-PBE0 is PBE0 with 1/ε∞ of exact exchange, here 0.4. A full shell with a wide gap was tested for a magnetic state only in r²SCAN. There is no spin–orbit coupling, and no thermal or zero-point term. A cell's highest filled and lowest empty Kohn–Sham levels are given where they lie at the guest, shifted for its images, which can put them outside the gap.", "cells": "The film is modelled by 5 periodic cells, with no surface, which were chosen from 8 for a low energy and a wide gap. They were quenched from the melt, with springs to keep hot anions from pairing: 5 by the learned potential NEP89, under 1 GPa, at a median of about 9 K/ps. The learned potential PET-MAD-S 1.6 then annealed each briefly and kept whichever of 210 or more local disturbances lowered it, and r²SCAN+rVV10 relaxed it to zero stress. This record uses 2 of them.", "check_against_measurements": "We found no measured energy of solution or charge level to check these against. Ten ions' bonds in silica, two silicate glasses and As₂Se₃ were a mean of 3.7% from those in X-ray absorption, and mostly too long, which missed our mark of 3%. The measured ions have compensating charges nearby, which these lack, and six are in a glass of another composition.", "known_errors": "Cells scatter by a median 0.14 eV, and in 10 trials another seed's first search moved the stablest energy by a mean of 0.15 eV (each about 6% of a typical one), and at worst by 0.65 eV. In cells four times as large, 9 energies at charge +1 moved by a mean of 0.02 eV (about 1%), 16 at +2 by 0.10 eV (2%), and 10 at higher charges by 0.25 eV (5%), and at worst by 0.53 eV. About a tenth of charged sites have a potential that is centred away from the guest, and can be further off. VASP's r²SCAN, at the same structures, differed from 21 energies of solution by a mean of 0.04 eV (1.5%). A search twice as hard found a site over 0.1 eV lower for 16 of 81 charges, and ended that much higher for 3. Real films have rarer and deeper sites, and other defects, than a few small cells do, and their density may differ.", "film_alone": {"atoms_in_a_cell": {"Mg": 22, "O": 66, "Si": 22}, "density_g_per_cm3": 2.81, "r²SCAN_permittivity_at_Γ_as_a_median_of_three_cells": {"static": 7.14, "optical": 2.53}, "gap_at_Γ_eV": {"r²SCAN": 4.49, "r²SCAN+rVV10": 4.39, "PBEsol": 3.8, "HSE06": 5.57, "DD-PBE0": 7.84}}, "definitions": "An energy of solution is that of moving one atom from its own crystal (hcp Os, relaxed in each semilocal method on a dense mesh), or from the vacuum, to the lowest site found in a cell. Any electrons go to or from the middle of that method's gap. A real contact sets another Fermi level, and each eV higher adds the charge × 1 eV, so a negative energy needn't mean that the metal dissolves. A charge is the whole cell's, and needn't be the guest's oxidation state. Its images are corrected by Kumagai and Oba's scheme. Charges from −1 to +4 were tried. A learned potential relaxed over 100 starts in a cell, in its voids and its bonds, and at each charge r²SCAN relaxed the lowest few and some others. In cell 1 r²SCAN also started from low sites found there for Sb, Au, Mn and Ru. In cell 2 r²SCAN also started from low sites found there for Mo, Y and Hf. The guest replaces no atom, so a slow reaction with the film could end lower. A charge has values only if r²SCAN leaves no loose electron, hole or spin in the film in at least half of the cells, though the film's own bonds may take up or give a pair of electrons. A level under 0 or over the gap lies in a band. Two of the film's atoms count as bonded up to 0.33 Å over their covalent radii's sum, unless both are Si, Ge, B or P and they share two or more N, O or C neighbours. A bond is listed as broken or made only if their distance also changes by over 0.5 Å, and a metal's contacts with metals, Si or Ge aren't listed.", "stablest_charge_at_mid-gap": {"r²SCAN": "+2", "r²SCAN+rVV10": "+2", "PBEsol": "+2", "HSE06": "+2", "DD-PBE0": "+2"}, "its_mean_energy_of_solution_eV": {"from_its_crystal": {"r²SCAN": 4.85, "r²SCAN+rVV10": 4.77, "PBEsol": 5.24}, "from_the_free_atom": {"r²SCAN": -3.24, "r²SCAN+rVV10": -3.79, "PBEsol": -4.22, "HSE06": -3.39, "DD-PBE0": -3.74}}, "references'_moments_μB": {"the_free_atom": 4.0}, "mean_charge_levels_over_the_valence_edge_eV": {"r²SCAN": {"+4/+3": -0.12, "+3/+2": 1.31, "+2/0": 2.29, "0/−1": 2.71}, "r²SCAN+rVV10": {"+4/+3": -0.08, "+3/+2": 1.31, "+2/0": 2.28, "0/−1": 2.7}, "PBEsol": {"+4/+3": -0.01, "+3/+2": 1.26, "+2/0": 1.98, "0/−1": 2.11}, "HSE06": {"+4/+3": 0.6, "+3/+2": 2.17, "+2/0": 3.25, "0/−1": 3.57}, "DD-PBE0": {"+4/+3": 1.77, "+3/+2": 3.46, "+2/+1": 4.66, "+1/0": 4.78, "0/−1": 5.17}}, "methods_agree_on": {"the_stablest_charge": true, "the_sign_from_its_crystal": true, "the_sign_from_the_free_atom": true}, "by_charge": {"−1": {"mean_from_its_crystal_eV": {"r²SCAN": 5.41, "r²SCAN+rVV10": 5.46, "PBEsol": 5.61}, "mean_from_the_free_atom_eV": {"r²SCAN": -2.68, "r²SCAN+rVV10": -3.11, "PBEsol": -3.85, "HSE06": -1.68, "DD-PBE0": -0.88}, "r²SCAN_lowest_sites": {"cell 1": {"from_its_crystal_eV": 5.68, "charge_correction_in_that_eV": 0.17, "film's_bonds_changed": {"broken": {"Si–O": 2}, "made": {"Mg–O": 1, "Si–O": 1}}, "neighbours_Å": "O 1.89, O 2.16, Si 2.23, Si 2.32", "guest's_Bader_charge_e": -0.31, "cell's_moment_μB": 1.0, "guest's_Hirshfeld_moment_μB": 0.68, "highest_filled_level": {"over_the_film's_valence_edge_eV": 2.03, "share_on_the_guest": 0.69}, "lowest_empty_level": {"over_the_film's_valence_edge_eV": 3.58, "share_on_the_guest": 0.59}, "atoms_within_3.6_Å_of_the_guest_xyz": "O -1.47 -0.39 1.12; O 1.44 0.55 1.52; Si -0.89 2.03 -0.18; Si -1.04 -0.58 -2.00; O 1.08 -2.75 -0.45; Si 1.00 2.06 1.95; O -0.25 2.80 1.18; O -2.49 1.89 0.33; O -0.03 -1.77 -2.71; Si -2.97 0.66 1.37; O 1.47 -2.27 2.13; O -2.44 -1.42 -1.97; O -0.94 3.07 -1.41; O 3.15 -1.49 0.49; O -1.25 0.54 -3.25"}, "cell 2": {"from_its_crystal_eV": 5.13, "charge_correction_in_that_eV": 0.23, "film's_bonds_changed": {"broken": {"Mg–O": 5, "Si–O": 2}, "made": {"Mg–O": 4}}, "neighbours_Å": "O 1.94, O 2.11, Si 2.27, Si 2.31, Mg 3.22", "guest's_Bader_charge_e": -0.68, "cell's_moment_μB": 1.0, "guest's_Hirshfeld_moment_μB": 0.76, "highest_filled_level": {"over_the_film's_valence_edge_eV": 2.64, "share_on_the_guest": 0.62}, "lowest_empty_level": {"over_the_film's_valence_edge_eV": 3.69, "share_on_the_guest": 0.66}, "atoms_within_3.6_Å_of_the_guest_xyz": "O -1.13 -0.01 1.59; O 0.59 1.01 -1.76; Si -0.32 -2.24 -0.02; Si 1.94 -0.58 1.10; O 2.75 0.56 0.28; Si -1.30 1.46 2.22; Si -0.65 1.42 -2.71; O -2.04 0.77 -2.27; O -0.11 2.57 1.93; Mg -2.26 -1.21 -1.94; O -1.75 -2.65 -0.71; Mg 2.60 1.05 -1.67; O -0.39 -2.93 1.51; O 0.75 -3.25 -0.84; O 2.03 -0.44 2.79; O 2.68 -2.03 1.00"}}}, "0": {"mean_from_its_crystal_eV": {"r²SCAN": 4.94, "r²SCAN+rVV10": 4.95, "PBEsol": 5.4}, "mean_from_the_free_atom_eV": {"r²SCAN": -3.14, "r²SCAN+rVV10": -3.62, "PBEsol": -4.06, "HSE06": -2.47, "DD-PBE0": -2.13}, "r²SCAN_lowest_sites": {"cell 1": {"from_its_crystal_eV": 5.22, "film's_bonds_changed": {"broken": {"Mg–O": 5}, "made": {"Mg–O": 6}}, "neighbours_Å": "O 1.98, O 2.08, Mg 2.65, Mg 2.95", "guest's_Bader_charge_e": -0.17, "cell's_moment_μB": 2.0, "guest's_Hirshfeld_moment_μB": 1.73, "highest_filled_level": {"over_the_film's_valence_edge_eV": 2.82, "share_on_the_guest": 0.81}, "lowest_empty_level": {"over_the_film's_valence_edge_eV": 4.34, "share_on_the_guest": 0.77}, "atoms_within_3.6_Å_of_the_guest_xyz": "O -1.64 -0.48 -1.00; O 1.79 0.67 0.83; Mg -0.97 2.43 0.38; Mg 0.44 -0.34 -2.89; Mg 2.90 -0.30 -0.50; Si -2.41 0.78 -1.82; O 1.88 -2.06 1.60; Si 1.88 2.14 1.59; O -2.21 2.20 -1.10; O 0.42 2.77 1.78; O 2.42 -0.52 -2.39; Mg 0.43 -2.15 2.84"}, "cell 2": {"from_its_crystal_eV": 4.66, "film's_bonds_changed": {"broken": {"Mg–O": 8, "Si–O": 2}, "made": {"Mg–O": 5}}, "neighbours_Å": "O 1.86, O 2.05, O 2.32, Si 2.36, Si 2.39", "guest's_Bader_charge_e": -0.03, "cell's_moment_μB": 2.0, "guest's_Hirshfeld_moment_μB": 1.42, "highest_filled_level": {"over_the_film's_valence_edge_eV": 0.76, "share_on_the_guest": 0.66}, "lowest_empty_level": {"over_the_film's_valence_edge_eV": 2.54, "share_on_the_guest": 0.6}, "atoms_within_3.6_Å_of_the_guest_xyz": "O -1.06 0.11 1.52; O 0.85 0.99 -1.58; O -1.58 0.56 -1.60; Si -0.35 -2.33 0.07; Si 2.05 -0.47 1.14; Si -0.49 1.35 -2.45; Si -1.28 1.53 2.29; O 3.01 0.63 0.43; O -1.79 -2.63 -0.60; O -0.39 -2.83 1.63; Mg -2.43 -1.23 -1.89; O -0.13 2.64 2.02; Mg 2.85 1.07 -1.52; O 0.72 -3.27 -0.75; O 2.68 -1.96 1.04; O 2.05 -0.37 2.84"}}}, "+1": {"mean_from_its_crystal_eV": {"r²SCAN": 5.04, "r²SCAN+rVV10": 4.99, "PBEsol": 5.87}, "mean_from_the_free_atom_eV": {"r²SCAN": -3.05, "r²SCAN+rVV10": -3.57, "PBEsol": -3.6, "HSE06": -2.79, "DD-PBE0": -2.99}, "r²SCAN_lowest_sites": {"cell 1": {"from_its_crystal_eV": 4.79, "charge_correction_in_that_eV": 0.2, "film's_bonds_changed": {"broken": {"Mg–O": 1}, "made": {"Mg–O": 2}}, "neighbours_Å": "O 1.95, O 2.02, Mg 3.33, Mg 3.40", "guest's_Bader_charge_e": 0.55, "cell's_moment_μB": 3.0, "guest's_Hirshfeld_moment_μB": 2.64, "highest_filled_level": {"over_the_film's_valence_edge_eV": 1.24, "share_on_the_guest": 0.78}, "lowest_empty_level": {"over_the_film's_valence_edge_eV": 2.92, "share_on_the_guest": 0.87}, "atoms_within_3.6_Å_of_the_guest_xyz": "O -1.62 -0.45 -0.98; O 1.77 0.61 0.76; Si -2.44 0.79 -1.78; Si 1.79 2.14 1.48; O 0.29 2.73 1.58; Mg 3.18 -0.39 -0.35; O -2.27 2.19 -1.05; O 2.44 -0.51 -2.21; Mg -1.19 3.10 0.29; Mg 0.67 -0.53 -3.29; O 0.89 -3.25 -0.61; O 1.10 -0.46 3.31"}, "cell 2": {"from_its_crystal_eV": 5.28, "charge_correction_in_that_eV": 0.08, "film's_bonds_changed": {"broken": {"Mg–O": 7}, "made": {"Mg–O": 9}}, "neighbours_Å": "O 1.93, O 2.04, O 2.65, Mg 2.67", "guest's_Bader_charge_e": 0.51, "cell's_moment_μB": 3.0, "guest's_Hirshfeld_moment_μB": 2.54, "highest_filled_level": {"over_the_film's_valence_edge_eV": 1.44, "share_on_the_guest": 0.86}, "lowest_empty_level": {"over_the_film's_valence_edge_eV": 3.27, "share_on_the_guest": 0.76}, "atoms_within_3.6_Å_of_the_guest_xyz": "O 0.85 0.50 1.66; O -0.70 -1.25 -1.45; O -1.25 -2.19 0.82; Mg 2.01 -1.70 -0.43; Si -0.64 -2.68 -0.61; Mg -0.66 0.78 2.89; O 0.94 1.14 -2.86; Si 2.39 0.12 2.23; O 0.82 -3.23 -0.26; O 2.75 -1.34 1.45; O 2.55 -0.84 -2.07; O -0.86 -1.23 3.19; Mg -1.51 -0.66 -3.15"}}}, "+2": {"mean_from_its_crystal_eV": {"r²SCAN": 4.85, "r²SCAN+rVV10": 4.77, "PBEsol": 5.24}, "mean_from_the_free_atom_eV": {"r²SCAN": -3.24, "r²SCAN+rVV10": -3.79, "PBEsol": -4.22, "HSE06": -3.39, "DD-PBE0": -3.74}, "r²SCAN_lowest_sites": {"cell 1": {"from_its_crystal_eV": 5.31, "charge_correction_in_that_eV": 0.74, "film's_bonds_changed": {"broken": {"Mg–O": 3}, "made": {"Mg–O": 5}}, "neighbours_Å": "O 2.04, O 2.05, O 2.10, O 2.13", "guest's_Bader_charge_e": 1.02, "cell's_moment_μB": 2.0, "guest's_Hirshfeld_moment_μB": 1.69, "highest_filled_level": {"over_the_film's_valence_edge_eV": 1.07, "share_on_the_guest": 0.72}, "lowest_empty_level": {"over_the_film's_valence_edge_eV": 2.61, "share_on_the_guest": 0.79}, "atoms_within_3.6_Å_of_the_guest_xyz": "O -1.66 0.86 -0.82; O -0.71 -1.33 -1.39; O 0.56 1.60 1.24; O 1.95 -0.43 0.74; Mg -1.17 2.35 0.56; Si 2.09 1.07 1.44; Si -2.00 -0.39 -1.86; O 0.75 0.39 -3.26; Mg 0.70 -1.59 -2.92"}, "cell 2": {"from_its_crystal_eV": 4.38, "charge_correction_in_that_eV": 0.43, "film's_bonds_changed": {"broken": {"Mg–O": 22, "Si–O": 1}, "made": {"Mg–O": 19, "Si–O": 1}}, "neighbours_Å": "O 1.96, O 2.00, O 2.02, O 2.28", "guest's_Bader_charge_e": 1.13, "cell's_moment_μB": 2.0, "guest's_Hirshfeld_moment_μB": 1.64, "highest_filled_level": {"over_the_film's_valence_edge_eV": 1.92, "share_on_the_guest": 0.76}, "lowest_empty_level": {"over_the_film's_valence_edge_eV": 3.21, "share_on_the_guest": 0.69}, "atoms_within_3.6_Å_of_the_guest_xyz": "O 0.43 1.09 1.57; O -0.49 -1.52 -1.20; O 0.44 1.49 -1.29; O -0.68 -1.81 1.22; Si -0.67 -2.75 -0.16; Mg -1.48 -0.27 -2.48; Si 1.89 0.71 2.23; O 2.38 -0.85 1.99; O -2.73 1.62 -1.17; O 0.65 -0.70 -3.26; Si 1.25 2.58 -2.13"}}}, "+3": {"mean_from_its_crystal_eV": {"r²SCAN": 5.78, "r²SCAN+rVV10": 5.65, "PBEsol": 5.89}, "mean_from_the_free_atom_eV": {"r²SCAN": -2.3, "r²SCAN+rVV10": -2.91, "PBEsol": -3.58, "HSE06": -2.77, "DD-PBE0": -3.28}, "r²SCAN_lowest_sites": {"cell 1": {"from_its_crystal_eV": 6.64, "charge_correction_in_that_eV": 2.04, "film's_bonds_changed": {"broken": {"Mg–O": 7}, "made": {"Mg–O": 6}}, "neighbours_Å": "O 1.98, O 2.07, O 2.08, O 2.11, O 2.13, O 2.17", "guest's_Bader_charge_e": 1.59, "cell's_moment_μB": 1.0, "guest's_Hirshfeld_moment_μB": 0.77, "highest_filled_level": {"over_the_film's_valence_edge_eV": 0.27, "share_on_the_guest": 0.69}, "lowest_empty_level": {"over_the_film's_valence_edge_eV": 1.36, "share_on_the_guest": 0.69}, "atoms_within_3.6_Å_of_the_guest_xyz": "O 0.86 1.74 -0.41; O -0.34 -2.03 0.20; O -1.04 -0.13 -1.79; O 1.73 -0.98 -0.69; O 1.14 -0.12 1.80; O -1.70 1.11 0.76; Si 0.87 -2.36 -0.90; Mg 2.63 0.96 0.42; Si -0.17 -0.85 -2.99; Mg -0.35 0.41 3.08; Si -0.01 3.09 -0.63; O 0.35 -2.35 -2.43; Si -1.66 2.52 1.63; Si -1.63 -2.95 0.77; Si 2.41 -1.13 2.22; Mg -3.34 0.01 1.25; O -2.67 -1.91 1.40"}, "cell 2": {"from_its_crystal_eV": 4.92, "charge_correction_in_that_eV": 1.42, "film's_bonds_changed": {"broken": {"Mg–O": 23, "Si–O": 1}, "made": {"Mg–O": 20, "Si–O": 1}}, "neighbours_Å": "O 1.90, O 1.92, O 1.97, O 2.19", "guest's_Bader_charge_e": 1.63, "cell's_moment_μB": 3.0, "guest's_Hirshfeld_moment_μB": 2.3, "highest_filled_level": {"over_the_film's_valence_edge_eV": -0.48, "share_on_the_guest": 0.81}, "lowest_empty_level": {"over_the_film's_valence_edge_eV": 1.37, "share_on_the_guest": 0.75}, "atoms_within_3.6_Å_of_the_guest_xyz": "O 0.47 0.99 1.56; O 0.44 1.38 -1.26; O -0.49 -1.47 -1.23; O -0.64 -1.75 1.15; Si -0.67 -2.75 -0.21; Si 1.94 0.66 2.25; Mg -1.55 -0.50 -2.70; O 2.38 -0.90 1.94; O -2.71 1.57 -1.21; O 0.66 -0.80 -3.32; Si 1.23 2.51 -2.16"}}}, "+4": {"mean_from_its_crystal_eV": {"r²SCAN": 8.15, "r²SCAN+rVV10": 7.92, "PBEsol": 7.8}, "mean_from_the_free_atom_eV": {"r²SCAN": 0.06, "r²SCAN+rVV10": -0.64, "PBEsol": -1.67, "HSE06": -0.59, "DD-PBE0": -1.13}, "r²SCAN_lowest_sites": {"cell 1": {"from_its_crystal_eV": 8.1, "charge_correction_in_that_eV": 3.3, "film's_bonds_changed": {"broken": {"Mg–O": 14}, "made": {"Mg–O": 12}}, "neighbours_Å": "O 1.91, O 1.97, O 2.01, O 2.02, O 2.08, O 2.11", "guest's_Bader_charge_e": 2.06, "cell's_moment_μB": 2.0, "guest's_Hirshfeld_moment_μB": 1.45, "highest_filled_level": {"over_the_film's_valence_edge_eV": -0.37, "share_on_the_guest": 0.64}, "lowest_empty_level": {"over_the_film's_valence_edge_eV": 0.77, "share_on_the_guest": 0.65}, "atoms_within_3.6_Å_of_the_guest_xyz": "O -1.02 -1.33 0.91; O 1.46 -1.20 -0.55; O 1.07 1.58 -0.64; O -0.88 -0.27 -1.80; O -1.56 1.33 0.36; O 1.16 0.01 1.76; Mg -0.40 0.31 3.00; Si 0.28 2.99 -0.81; Mg 2.94 1.01 0.08; Si 0.04 -0.91 -3.01; Si 1.14 -2.70 -1.13; Si -1.27 -2.89 0.53; Mg -2.95 1.09 -1.04; Si -1.50 2.61 1.43; Si 2.47 -0.98 2.03; O 0.11 -3.56 -0.11"}, "cell 2": {"from_its_crystal_eV": 8.2, "charge_correction_in_that_eV": 3.73, "film's_bonds_changed": {"broken": {"Mg–O": 12}, "made": {"Mg–O": 9}}, "neighbours_Å": "O 1.96, O 2.00, O 2.01, O 2.03, O 2.10, O 2.15", "guest's_Bader_charge_e": 2.02, "cell's_moment_μB": 2.0, "guest's_Hirshfeld_moment_μB": 1.47, "highest_filled_level": {"over_the_film's_valence_edge_eV": -1.11, "share_on_the_guest": 0.68}, "lowest_empty_level": {"over_the_film's_valence_edge_eV": -0.04, "share_on_the_guest": 0.67}, "atoms_within_3.6_Å_of_the_guest_xyz": "O -1.64 -0.53 0.93; O 0.24 -1.76 -0.91; O 0.20 1.70 1.05; O 0.69 -1.04 1.61; O -1.52 1.19 -0.82; O 1.85 0.42 -1.02; Si -2.64 0.54 0.18; Si -0.80 -3.01 -0.50; Mg 2.26 -1.65 -1.55; Si 2.25 -1.42 1.89; Mg -0.07 0.91 3.15; Mg -1.28 -1.88 2.44; Mg 3.07 1.25 0.51; Si 0.78 3.21 0.58; Si 2.18 1.05 -2.53"}}}}, "doubts": ["Some of these results are doubtful; see the notes after them."], "notes_on_the_results": {"doubts": ["At charge +1 in cell 2, the film ends 0.36 eV lower in r²SCAN once the guest is taken out again, and that gain isn't counted.", "At charge +3, the cells' sites rank quite differently in PBEsol than in r²SCAN, so the mean there is probably too high, and its levels unsure."]}, "run_times": ["the guest's starting places, by geometry alone, 2 runs: 9 to 10 s each on 4 vCPUs (AMD EPYC 9755).", "relaxations with a learned potential, and not DFT, 24 runs (111 atoms): 7 to 40 s each on one shared H100.", "relaxations at each charge, in r²SCAN at the searches' cutoff, in our DFT code, 2 runs (111 atoms): 378 to 469 s each on one H100.", "relaxations at each charge, in r²SCAN at the searches' cutoff, in our DFT code, 12 runs (111 atoms): 1,259 to 2,951 s each on 4 vCPUs (AMD EPYC 9755).", "relaxations of the film with the guest taken out, in r²SCAN at the searches' cutoff, in our DFT code, 6 runs (110 atoms): 141 to 981 s each on 4 vCPUs (AMD EPYC 9755).", "single points in r²SCAN, then r²SCAN+rVV10, then PBEsol, with the search for lower states, in our DFT code, 14 runs (110 to 111 atoms): 44 to 420 s each on 8 vCPUs (AMD EPYC, AMD EPYC 9755, AMD EPYC 9845).", "single points in HSE06, then DD-PBE0, with the search for lower states, in our DFT code, 2 runs (110 atoms): 12 s each on one H200.", "single points in r²SCAN, with the search for lower states, in our DFT code, 5 runs (110 atoms): 61 to 250 s each on 8 vCPUs (AMD EPYC 9755).", "single points in HSE06, then DD-PBE0, with the search for lower states, in our DFT code, 11 runs (111 atoms): 28 to 58 s each on one H100.", "single points in HSE06, then DD-PBE0, with the search for lower states, in our DFT code (111 atoms): 1,876 s on 16 vCPUs (AMD EPYC 9755).", "the free atom in r²SCAN, in our DFT code (1 atoms): 30 s on 8 vCPUs (AMD EPYC).", "the free atom in r²SCAN+rVV10, in our DFT code (1 atoms): 38 s on 8 vCPUs (AMD EPYC).", "the free atom in PBEsol, in our DFT code (1 atoms): 22 s on 8 vCPUs (AMD EPYC).", "the free atom in HSE06, in our DFT code (1 atoms): 49 s on 8 vCPUs (AMD EPYC).", "the free atom in DD-PBE0, in our DFT code (1 atoms): 81 s on 8 vCPUs (AMD EPYC 9755).", "the guest's own crystal, relaxed in r²SCAN, in our DFT code (2 atoms): 19 s on 8 vCPUs (AMD EPYC).", "the guest's own crystal, relaxed in r²SCAN+rVV10, in our DFT code (2 atoms): 22 s on 8 vCPUs (AMD EPYC).", "the guest's own crystal, relaxed in PBEsol, in our DFT code (2 atoms): 13 s on 8 vCPUs (AMD EPYC)."]}